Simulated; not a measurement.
{"formula": "SrGa2As2", "space_group": "P2/m", "property": "band gap under pressure", "method": {"name": "r²SCAN, from cells of slightly less and more volume with the shape and atoms relaxed, at 0 K", "program": "dft", "known_error": "In our tests of r²SCAN on nine mostly stiff crystals without moments, the gap's dE/d ln V was on average 1.0 eV from the measured one and its dE/dP 7 meV per GPa, though a soft crystal's error per GPa can be many times that."}, "values": {"gap_slope_with_pressure_meV_per_GPa": 52.1, "gap_slope_with_log_volume_eV": -2.95, "least_direct_gap_slope_with_log_volume_eV": -2.95, "hydrostatic_bulk_modulus_GPa": 56.6}, "structure": {"cell": {"a": 9.621, "b": 4.056, "c": 12.559, "beta": 95.84}, "sites": [["Sr", "1a", 0, 0, 0], ["Sr", "1g", 0.5, 0, 0.5], ["Sr", "2n", 0.2011, 0.5, 0.2758], ["Ga", "2m", 0.1077, 0, 0.5633], ["Ga", "2m", 0.4, 0, 0.0533], ["Ga", "2n", 0.196, 0.5, 0.8238], ["Ga", "2n", 0.3932, 0.5, 0.7198], ["As", "2m", 0.0522, 0, 0.7576], ["As", "2m", 0.4504, 0, 0.2536], ["As", "2n", 0.244, 0.5, 0.0236], ["As", "2n", 0.2594, 0.5, 0.5343]], "relaxed_in": "r²SCAN", "starting_structure": "a calculated one from the Materials Project"}, "ground_state": {"method": "r²SCAN", "program": "dft", "energy_above_hull_meV_per_atom": 0, "band_gap_eV": 0.59, "magnetic_order": "none"}, "notes_on_the_results": {"notes": ["With 2% less and more volume (steps of 0.02 in ln V), and the shape and atoms relaxed, the pressure changes by +1.18 and −1.08 GPa, which is a bulk modulus of 56.6 GPa. Each 1% of volume changes a by 0.34%, b by 0.31% and c by 0.36%, and the angles too.", "The r²SCAN gap changes by +58 meV when squeezed and by −60 meV when stretched, so dE/d ln V is −2.95 eV and dE/dP is 52.1 meV per GPa.", "The gap stays direct, so the least direct gap has nearly the same slope.", "The remaining notes are on the crystal's structure and ground state.", "At its size, the gap in r²SCAN is typically 20 to 40% too narrow, by our tests, and can be under half the real one."]}, "run_times": {"this_property": ["r²SCAN relaxation in a fixed cell, 7 runs (20 atoms, 84 k-points): from 25 s to 43 s (both of those: 3 steps) on 16 vCPUs (AMD EPYC), summing to 4.1 min.", "r²SCAN single point with band energies, 3 runs (20 atoms, 48 k-points): from 15 s (bands at 33 k-points) to 23 s (bands at 52 k-points) on 16 vCPUs (AMD EPYC), summing to 56 s.", "Together these used 80 vCPU-minutes."]}}